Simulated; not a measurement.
{"formula": "Ba2LaNbO6", "space_group": "C2/m", "property": "point defect", "of": {"defect": "interstitial H"}, "method": {"name": "r²SCAN supercell at one k-point, searched from several starting structures in PBEsol, corrected for its size, and set against HSE06's band edges", "program": "VASP 6.6.1, with our DFT code for the band edges and the permittivity, and pydefect 0.10.1 for the correction", "known_error": "Hydrogen's levels were 0.07 eV from measured ones on average in eight semiconductors, though in wide gaps it came out deep where a shallow state is also seen; formation energies were 0.5 eV off for Schottky and Frenkel pairs, nearly all in halides, and a like calculation of neutral oxygen vacancies was 0.8 eV off."}, "notes": ["Charges from +1 to −1 were calculated, in a supercell of 60 atoms whose images lie 10.5 Å apart. There, at one mean-value k-point, away from Γ, VASP relaxed twelve defect structures with PBEsol, and then, with r²SCAN, the best at each charge that the defect held. A relaxation stops, often at its first step in the second functional, once it is predicted to gain under 4 meV more in the first or 8 meV in the second, and that gain is counted. One that runs out of steps may have up to 50 meV left. The size correction (after Kumagai and Oba) uses a static permittivity of 35 to 61 by axis.", "Only its likeliest places were calculated, so a lower one may have been missed. Only the nearest neighbours are listed, so longer bonds may be left out. In such a compound of Nb, HSE06's gap may be too wide as well as too narrow, and the levels' depths err with it. The edges' error also passes into the formation energies of charged states, and of those with a shallow or localised carrier.", "The remaining notes are on the crystal's structure and ground state.", "In a wide-gap oxide of Ti, V, Nb, Ta, Mo or W, the gap in r²SCAN is typically 0 to 15% below the measured edge of absorption, by our tests."], "values": {"host_band_gap_eV": 4.58, "stable_charges": [1, -1], "transition_levels": [{"charges": "+1/-1", "above_valence_band_eV": 3.77, "below_conduction_band_eV": 0.81}], "formation_energy_with_fermi_level_at_valence_band_top_eV": {"+1": -1.84, "-1": 5.7}, "formation_energy_with_fermi_level_in_mid_gap_eV": 0.45, "growth_for_these_energies": {"favours_the_defect": "most", "chemical_potentials_from_elements_at_0_K_eV": {"H": -0.71}, "in_equilibrium_with": ["H₂ gas at 1000 K and 1 bar"]}}, "structure": {"cell": {"a": 10.529, "b": 6.092, "c": 6.171, "beta": 125.13}, "sites": [["Ba", "4i", 0.2478, 0, 0.7407], ["La", "2a", 0, 0, 0], ["Nb", "2d", 0, 0.5, 0.5], ["O", "4i", 0.2738, 0, 0.2012], ["O", "8j", 0.0402, 0.2687, 0.3152]], "relaxed_in": "r²SCAN", "starting_structure": "a measured one from the Crystallography Open Database"}, "ground_state": {"method": "r²SCAN", "program": "our DFT code", "energy_above_hull_meV_per_atom": 0, "magnetic_order": "none"}, "notes_on_the_results": {"notes": ["Aligned by the mean electrostatic potential, HSE06's valence-band top lies 0.72 eV below r²SCAN's, and its conduction-band bottom 0.29 eV above r²SCAN's, whose gap is 3.58 eV with the supercell's settings. Unless it is said below, a deep level stays put while those edges move, so its depth changes by that edge's shift.", "The level (+1/−1) takes more than one electron at once (negative U), and there the charge 0 lies 0.39 eV higher with its electron self-trapped (and its self-interaction taken out).", "At a charge of +1, it has 1 O at 0.97 Å. At a charge of −1, it has 1 Nb at 2.01 Å, 2 O at 2.21 to 2.25 Å, 1 La at 2.47 Å and 2 Ba at 2.57 Å, and one O atom has moved 0.7 Å away from it.", "The following capture's numbers are only for information, and aren't settled, since one of its two states is never stable. At a charge of 0 the defect can capture a hole from the valence-band top, which frees 4.16 eV. The atoms then move, by 3.1 amu^½ Å in mass-weighted distance, and give 0.90 eV to phonons, so the emission peaks at 3.26 eV. Of that relaxation, 0.36 eV is the correction for the cell's size, mostly for the ions' polarisation beyond it. The motion and its forces are only those within the cell. By the forces that set off that motion, the phonons' mean energy is 81 meV, and so the Huang–Rhys factor is 11. That makes the band 0.63 eV wide at half its height in the cold, and 0.66 eV at 300 K. The two states' parabolas cross 3.0 eV up, which is the classical barrier to capture without light. Any error in HSE06's gap passes into these energies. This capture is at the level (+1/0), 4.16 eV above the valence-band top and 0.43 eV below the conduction-band bottom. That isn't among the levels above, since the state at a charge of 0 misses being stable by 0.39 eV where it comes nearest. In that state the electron traps itself. 77% of its orbital is on one Nb. The Nb's 6 bonds to O, of 1.90 to 2.26 Å, change by between −0.03 and +0.10 Å. Farther out, one H at 2.47 Å moves most, by 0.37 Å inwards.", "With the Fermi level at the valence-band top, the formation energy is 2.31 eV at a charge of 0. By these runs that charge is never stable.", "H₂ is taken as no richer than at 1000 K and 1 bar, and all else is at 0 K. Steam and hydrogen's other gaseous compounds are counted only as solids at 0 K, so in a crystal that hydrogen reduces easily the true formation energy is higher. With the Fermi level less than 1.84 eV above the valence-band top its energy is below zero, so it would form until it had pushed the Fermi level back."]}, "run_times": {"this_property": ["Our DFT code, r²SCAN single point (10 atoms, 60 k-points): 10 s on 4 vCPUs (Intel Xeon).", "Our DFT code, HSE06 single point with band energies (10 atoms, 3×3×3 k-mesh, bands at 6 k-points): 24 s on 16 vCPUs (AMD EPYC).", "Our DFT code, r²SCAN single point with band energies (10 atoms, 5×5×5 k-mesh, bands at 4 k-points): 19 s on 4 vCPUs (Intel Xeon).", "Our DFT code, r²SCAN DFPT Γ-point phonons, permittivity and Born charges with their ground state (10 atoms, 60 k-points, further k-points of its own for the field's response): 18 s on 16 vCPUs (AMD EPYC).", "pydefect, finite-size charge corrections, 18 runs: 2 to 3 s each on 4 vCPUs, summing to 41 s.", "Its runs, timed or not, include those on the perfect crystal, and any on an element, but not those behind its hull of competing phases."]}}